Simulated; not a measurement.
{"formula": "TaCu3Po4", "space_group": "P-43m", "property": "electric field gradients and quadrupole couplings", "method": {"name": "r²SCAN+rVV10", "program": "dft", "known_error": "In our tests on 74 crystals, 83 quadrupole couplings of various elements lay typically 10% from the measured ones, and within 25% four times in five, though small ones can be far off."}, "notes": ["The gradients are for atoms at rest. Vzz is the tensor's principal value of largest size. A coupling is the size of eQVzz/h, for the isotope's tabulated quadrupole moment Q (Stone, IAEA, INDC(NDS)-0833, 2021).", "Spin–orbit coupling is left out, which can move the gradients at and beside Ta and Po. In our tests it moved some heavy elements' by next to nothing, and Bi's in Bi₂Se₃ by over half.", "We haven't compared a gradient at Po with measurement, so the known error doesn't cover it.", "The remaining notes are on the crystal's structure and ground state.", "Nearly all the compounds of Po from which the hull is built are copies of like elements' compounds, so a missing competing phase is likelier than usual.", "Without spin–orbit coupling, the gap in r²SCAN+rVV10 of a compound of Pb, Bi or Po can be far wider than the real one, as it is in PbTe and Bi₂Te₃.", "With spin–orbit coupling a gap in r²SCAN+rVV10 is usually too narrow, so it needn't be nearer the real one than the gap without."], "values": {"sites": {"Ta": {"Vzz_1e21_V_per_m2": 0.0}, "Cu": {"Vzz_1e21_V_per_m2": -1.89, "asymmetry": 0.0, "Vzz_axis": "along ⟨100⟩", "isotope": "63Cu", "quadrupole_coupling_size_MHz": 10.0, "highest_NQR_line_MHz": 5.02}, "Po": {"Vzz_1e21_V_per_m2": -18.6, "asymmetry": 0.0}}}, "structure": {"cell": {"a": 6.031}, "sites": [["Ta", "1a", 0, 0, 0], ["Cu", "3d", 0.5, 0, 0], ["Po", "4e", 0.2633, 0.2633, 0.2633]], "relaxed_in": "r²SCAN+rVV10", "starting_structure": "a guess, made by putting other elements into another crystal's structure, with its cell estimated from like compounds, by learned potentials and a fit to DFT's volumes"}, "ground_state": {"method": "r²SCAN+rVV10", "program": "dft", "energy_above_hull_meV_per_atom": 14, "magnetic_order": "none"}, "notes_on_the_results": {"notes": ["Among the atoms of Cu, Vzz lies along 3 different directions.", "By Löwdin's projections, Cu's d orbitals hold 9.79 electrons, and dxy + dx²−y² − (dxz + dyz)/2 − dz² is +0.02, with z along the axis of Vzz. These counts move charge from anions to cations, so they compare only between sites with like neighbours, and to about 0.03 electron. A positive imbalance makes Vzz more positive, but uneven p orbitals, which aren't counted, often outweigh it."]}, "run_times": {"this_property": ["r²SCAN+rVV10 single point with electric field gradients (8 atoms, 256 k-points): 41 s on 4 vCPUs (Intel Xeon).", "r²SCAN+rVV10 single point (8 atoms, 256 k-points): 40 s on 4 vCPUs (Intel Xeon).", "Together these used 5.4 vCPU-minutes."]}}